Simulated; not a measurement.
{"title": "Selective deposition: SiH₂(NEt₂)₂ [bis(diethylamino)silane] on a layer of the inhibitor aniline on bare Cu(111)", "layer": {"each_molecule_binds_by": "aniline → C₆H₆N* + ½ H₂", "molecules_in_the_full_cell": 8, "molecules_per_nm2": 5.4, "note": "The layer is taken as given here, whether or not it would form and last at a process's temperature."}, "notation": "A star marks what is bound to the surface, and an inhibitor's group is written as its formula in square brackets.", "series": [{"series": "Selective deposition: SiH₂(NEt₂)₂ [bis(diethylamino)silane] on a layer of aniline on each surface", "what_changes": "the surface"}, {"series": "Selective deposition: each precursor on a layer of aniline on bare Cu(111)", "what_changes": "the precursor"}, {"series": "Selective deposition: SiH₂(NEt₂)₂ [bis(diethylamino)silane] on a layer of each inhibitor on bare Cu(111)", "what_changes": "the inhibitor"}], "method": {"slab": "The slab was cut from the bulk crystal, with 4 atomic layers. The lowest 2 are held at the bulk's places. Its pattern was then repeated in a wider cell. Learned potentials proposed the layer's packing. For this record DFT relaxed all but the 54 held atoms of the slab's 212 (Cu₁₀₈C₄₈H₄₈N₈), in a periodic cell of 13.08 by 13.08 Å at 120° (1.48 nm²) that is 32.5 Å high. Those atoms and that height are the full layer's.", "dft": "Plane-wave PAW DFT, with a cutoff of 510 eV (around which the plane waves fade out), a 2×2 mesh of k-points shifted from Γ by 0.5 and 0.5 of a step, Gaussian smearing of 0.2 eV and a dipole correction. Each gas is one molecule in a box, at the same cutoff. Structures were converged on r²SCAN+rVV10's own forces, to 0.05 eV/Å, or at worst 0.1, unless a doubt says otherwise, by our optimiser, in which a learned potential only chooses the next point. Each energy is then a single point with a search for lower electronic states, magnetic ones included. The values in optB88-vdW and rev-vdW-DF2 are such single points on r²SCAN+rVV10's structures, and not those methods' own minima or saddles.", "search": "The structures were proposed by the potential PET-MAD (PET-MAD-S 1.6, learned from r²SCAN without spin), with D3(BJ) added. For binding, the whole precursor was dropped on the layer from up to 22 starts, and the lowest were briefly annealed with the layer. A reaction's own start counts as bound too, unless the potential's way in to it has a hump that would hinder it. A lower start behind such a hump is noted, or listed as a reaction if it binds by over 1.8 eV. Each search's energies count from the lowest, in DFT, of a few forms of the layer alone, among them any lower one that it had itself made. These reactions were searched, unless a note says otherwise: the sort that is fastest on the clean face and up to two others, at the roomiest places that the layer leaves, and the likeliest of a few sorts of attack on the inhibitor. For each, the precursor was lowered into the layer from up to 22 starts, held with its bonds half made, and annealed. The lowest structures were climbed to saddles, or scanned along those bonds. Where the top was low, the precursor was also drawn back out by stages, to look for a higher point on its way in. DFT then converged the best path's top and its products, but didn't follow the path between them. A saddle has a negative curvature in DFT along the reacting bonds, and may have soft unstable motions besides. Where none was reached, the top is a structure that springs held, without the springs' energy, which can lie above or below the true saddle. Where the way in has a top too, the values are for the one whose free energy at 500 K is estimated to be higher, and each rate takes whichever is higher by its own method and temperature. One search or more was repeated with springs that keep the face's reacting atoms or the attacked inhibitor in place, as its first path had strayed. That can also bar a real path, such as one that pulls an atom out of the face. A second learned potential also annealed some of the best structures, and its structure is used where DFT found that clearly lower. A lower pose or path, or another reaction altogether, may exist.", "states": "All of these are r²SCAN+rVV10's, unless a key names another method. An atom's number is its place in the cell, and a bonded neighbour is any atom within about 1.3 times the sum of the covalent radii, which at a saddle can be a mere contact. Energies count from the surface before the step, with any arriving gas far away. The dipole is the whole cell's, and is positive where its positive end is on top. The room above a site is the mean distance to the inhibitors' nearest heavy atom from points 1.5, 3 and 4.5 Å above it, each counted up to 6 Å. Positions are those of the precursor and the atoms that hold it, with the vacuum along +z.", "rates": "Rates are by transition-state theory, from each named method's energies on r²SCAN+rVV10's structures, with a value for each temperature. The spread is the range of the methods' logarithms. rev-vdW-DF2 and optB88-vdW are close kin, so their agreement shows little. Gases are ideal, with their translation, rigid rotation, symmetry number and spin. Estimated vibrations come from a rule of ours, which turns a gas's rigid motions into soft vibrations and is fitted to calculated ones, so their prefactors are only typical ones. On 919 calculated states, most of them outside that fit, it misses the free energy's thermal part by 12% on average (about 13-fold in a rate at 280 °C), and by far more with bulky ligands, so it's shifted to match a like calculated state where there is one. For a bulky precursor that is bonded or reacting on an insulator's layer, that shift instead comes from fits of ours to how tightly its structure is held, made on about 4,000 calculated states. With each face left out in turn, they miss those states' thermal part by 5% on average (about threefold in a rate at 250 °C). They're less sure in the most crowded states, and at a top that is no saddle. On a conductor's layer the same fits are used, and are less sure, since they were made on insulators. They're corrected there by half of their mean miss on the clean face, for that precursor or else for others. Every site is taken to cover 0.2 nm², to match the calculated one, to ignore its neighbours and to trap each molecule that strikes it while it's empty. Desorption follows from that by detailed balance. “At once” marks a constant over kT/h, about 10¹³ s⁻¹, where this theory fails and no spread is given. A reaction's rate is how fast an unreacted site is converted for good, if that were its only reaction. A product can fall back until its by-product leaves, or until a further step uses it up, which is assumed to take a second. Only the time that a site spends unreacted is counted, so a rate can exceed that step's. An H atom that splits off an arriving molecule on a metal is assumed not to return. The rate includes the wait for a molecule, so it can't exceed the collisions, and methods that all reach that limit may still differ on the barrier. Tunnelling, other conformers and a weakly bound molecule's free gliding are left out, so the spread isn't the whole error. These are single steps on an ideal face, and not rates of growth."}, "known_errors": ["This method's transition states missed our check against measurements: r²SCAN+rVV10 put 18 of 19, mostly of small molecules on silicon and metals, lower against the gas than experiments do, and was off by 0.38 eV on average (76% of their mean size, or 3.7 decades in a rate at 250 °C), and rev-vdW-DF2 by 0.30 eV (59%). A second check judged r²SCAN+rVV10's mean errors by pass marks that we fixed beforehand. Its measurements are mostly of small molecules, and its desorptions mostly of weakly bound ones, near 200 K. The 55 free-energy barriers to desorption from metals were 22% off, mostly too high, which passes, but is no better than guessing one value for all (rev-vdW-DF2 was 30% off, mostly too low, and misses). Without Au and Ag r²SCAN+rVV10's error is 32%, which would miss. The 31 on bare oxides and graphite were 18% off, which passes (rev-vdW-DF2 was 29% off, and misses). The 20 prefactors of desorption were 1.5 decades off, mostly too high, which only just passes, but is no better than guessing one value for all. The 16 free-energy barriers to a first reaction on metals were 26% off, mostly too low, which misses (rev-vdW-DF2 was 26% off, mostly too low, and misses). The 14 free-energy barriers to a layer's decomposition on metals were 51% off, mostly too high, which misses, and is no better than guessing one value for all (rev-vdW-DF2 was 50% off, and misses). The worst was four times too high, in a perfect layer that left its fragments no free site, and 3 more layers gave no value. The 10 chances that a precursor reacts at a collision were 4.2 decades off, too high in 8, which misses, and is no better than guessing one value for all (rev-vdW-DF2 was 4.0 decades off, too high in 8, and misses). About half of those references are our estimates from the dose that saturates a face, whereas the calculation is for its best site. The 12 chances that H₂ or CH₄ reacts at a collision with a metal were 1.6 decades off, too high in 12, which passes (rev-vdW-DF2 was 1.0 decades off, too high in 10, and passes). The 43 full layers' densities were 27% off, which misses. On metals the outcome was right for 42 of 43 molecules that react on heating, and 18 of 27 that leave whole, which misses. Another 5 of its slowest cases hadn't ended. No rate was checked for a precursor of Mo, Ru or Hf, on a native oxide, or for any precursor on a layer.", "The layer is one packing in a small periodic cell, on an ideal slab, and a missing molecule repeats in every cell. A real layer has a range of gaps, and boundaries and dirt, and can spread aside to make room. A co-reactant can also change it, as by hydrolysing a silane's remaining ligands. So these numbers don't say whether a real film grows. No barrier in a layer has been checked against a measurement.", "Forty cases on layers were searched again, from another seed and with twice the effort. In r²SCAN+rVV10, 76 bound states moved by 0.06 eV on average (5% of the binding), and three were lower by 0.2 to 0.9 eV. 126 reactions' tops moved by 0.15 eV (13% of their mean distance from the gas's level): 12 were lower by 0.2 to 1.3 eV, and 14 higher by 0.2 to 1.0. So the fastest rate at 250 °C moved over a hundredfold on 17 of 75 faces. Both searches share their potentials and their rules for sites, and can miss the same path.", "Outside the rates, energies are electronic ones, extrapolated to no smearing, with no zero-point, thermal or entropy terms and no spin–orbit coupling. They hold for this slab and coverage, and the slab's size wasn't varied for this case.", "These are calculated steps on ideal slabs, and no forecast of whether or where a film grows, even where the methods agree. A rule that we built on such steps called 22 of 50 published cases of selective deposition rightly (44%), where always saying “no selectivity” gets 25."], "on_the_full_layer": {"the_layer_alone": {"room_above_the_roomiest_site_Å": 1.9, "work_function_eV": 3.88, "dipole_e_Å": 0.87}, "binding": {"value": {"quantity": "adsorption energy of the whole precursor, which is negative where it binds", "eV": {"r²SCAN+rVV10": -0.53, "optB88-vdW": -0.76, "rev-vdW-DF2": -0.5}, "agreement": "The slab's 3 methods with dispersion agree on the sign, and span 0.26 eV, or 49% of r²SCAN+rVV10's value."}, "held_by": "no bond or hydrogen bond, going by distances", "shortest_distances_Å": {"its H to an inhibitor's H": 2.18}, "height_of_its_Si_above_the_undisturbed_layer's_highest_heavy_atom_Å": 3.9, "bader_charge_of_the_bound_molecule_e": 0.0}, "reactions": [{"sort": "scission of its Si–H bond", "equation": "SiH₂(NEt₂)₂ → SiH(NEt₂)₂* + H*", "outcome": "Its products didn't keep their bonds as DFT relaxed them."}, {"sort": "scission of one of its C–H bonds", "equation": "SiH₂(NEt₂)₂ → C₈H₂₁N₂Si* + H*, by C–H scission"}, {"sort": "an attack at the N that anchors the inhibitor, with a ligand going to the face's Cu", "equation": "[C₆H₆N]* + SiH₂(NEt₂)₂ → NEt₂* + [C₆H₆N]SiH₂(NEt₂)"}], "rates": {"celsius": [150, 250, 350], "gas_pressure_Pa": 10, "log10_collisions_with_a_site_per_second": [4.3, 4.2, 4.2], "the_whole_molecule": {"vibrations": "estimated", "entropy_of_adsorption_J_per_mol_K_at_250_C_and_1_bar": -208, "desorption": {"log10_rate_constant_per_second": {"r²SCAN+rVV10": ["at once", "at once", "at once"], "rev-vdW-DF2": ["at once", "at once", "at once"], "optB88-vdW": [11.1, 12.6, "at once"]}}, "log10_share_of_sites_taken_if_it_did_not_react": {"r²SCAN+rVV10": [-9.6, -10.6, -11.3], "rev-vdW-DF2": [-10.0, -10.9, -11.5], "optB88-vdW": [-6.8, -8.4, -9.4], "spread": [3.2, 2.5, 2.1]}}, "reactions": [{"equation": "SiH₂(NEt₂)₂ → C₈H₂₁N₂Si* + H*, by C–H scission"}, {"equation": "[C₆H₆N]* + SiH₂(NEt₂)₂ → NEt₂* + [C₆H₆N]SiH₂(NEt₂), where the inhibitor's group is in square brackets", "vibrations": "estimated", "over_its_transition_state_from_the_bound_molecule": {"log10_prefactor_per_second_at_250_C": 11.7, "log10_rate_constant_per_second": {"r²SCAN+rVV10": [-22.7, -16.1, -11.7], "rev-vdW-DF2": [-18.3, -12.6, -8.7], "optB88-vdW": [-16.4, -11.0, -7.4], "spread": [6.3, 5.1, 4.3]}}, "log10_rate_per_site_per_second_if_it_were_the_only_reaction": {"r²SCAN+rVV10": [-32.3, -26.7, -22.9], "rev-vdW-DF2": [-28.2, -23.5, -20.2], "optB88-vdW": [-23.2, -19.4, -16.8], "spread": [9.1, 7.3, 6.1]}}]}}, "on_the_layer_with_one_molecule_missing": {"the_layer_alone": {"room_above_the_roomiest_site_Å": 2.7, "work_function_eV": 3.91, "dipole_e_Å": 0.85}, "binding": {"value": {"quantity": "adsorption energy of the whole precursor, which is negative where it binds", "eV": {"r²SCAN+rVV10": -0.58, "optB88-vdW": -0.8, "rev-vdW-DF2": -0.54}, "agreement": "The slab's 3 methods with dispersion agree on the sign, and span 0.26 eV, or 45% of r²SCAN+rVV10's value."}, "held_by": "no bond or hydrogen bond, going by distances", "shortest_distances_Å": {"its Si to an inhibitor's H": 2.89}, "height_of_its_Si_above_the_undisturbed_layer's_highest_heavy_atom_Å": 2.3, "bader_charge_of_the_bound_molecule_e": 0.01}, "reactions": [{"sort": "scission of its Si–H bond", "equation": "SiH₂(NEt₂)₂ → SiH(NEt₂)₂* + H*", "outcome": "Its products didn't keep their bonds as DFT relaxed them."}, {"sort": "scission of one of its C–H bonds", "equation": "SiH₂(NEt₂)₂ → C₈H₂₁N₂Si* + H*, by C–H scission"}, {"sort": "an attack at the inhibitor's own N–H", "equation": "[C₆H₅N]H* + SiH₂(NEt₂)₂ → [C₆H₅N]SiH₂(NEt₂)* + HNEt₂"}], "rates": {"celsius": [150, 250, 350], "gas_pressure_Pa": 10, "log10_collisions_with_a_site_per_second": [4.3, 4.2, 4.2], "the_whole_molecule": {"vibrations": "estimated", "entropy_of_adsorption_J_per_mol_K_at_250_C_and_1_bar": -208, "desorption": {"log10_rate_constant_per_second": {"r²SCAN+rVV10": ["at once", "at once", "at once"], "rev-vdW-DF2": ["at once", "at once", "at once"], "optB88-vdW": [10.7, 12.3, "at once"]}}, "log10_share_of_sites_taken_if_it_did_not_react": {"r²SCAN+rVV10": [-9.0, -10.1, -10.9], "rev-vdW-DF2": [-9.5, -10.6, -11.3], "optB88-vdW": [-6.5, -8.1, -9.2], "spread": [3.0, 2.5, 2.1]}}, "reactions": [{"equation": "SiH₂(NEt₂)₂ → C₈H₂₁N₂Si* + H*, by C–H scission"}, {"equation": "[C₆H₅N]H* + SiH₂(NEt₂)₂ → [C₆H₅N]SiH₂(NEt₂)* + HNEt₂, where the inhibitor's group is in square brackets", "vibrations": "estimated", "over_its_transition_state_from_the_bound_molecule": {"log10_prefactor_per_second_at_250_C": 11.1, "log10_rate_constant_per_second": {"r²SCAN+rVV10": [-17.3, -11.9, -8.2], "rev-vdW-DF2": [-17.4, -11.9, -8.2], "optB88-vdW": [-18.3, -12.7, -8.8], "spread": [1.0, 0.8, 0.6]}}, "log10_rate_per_site_per_second_if_it_were_the_only_reaction": {"r²SCAN+rVV10": [-26.3, -22.0, -19.1], "rev-vdW-DF2": [-26.9, -22.5, -19.5], "optB88-vdW": [-24.7, -20.7, -18.0], "spread": [2.2, 1.8, 1.5]}}]}}, "run_times": ["annealing of the layer with the learned potential PET-MAD and D3(BJ), 2 runs (199 to 212 atoms): 478 to 1,169 s each on 16 vCPUs (AMD EPYC, Intel Xeon).", "search for the precursor's poses on the layer with the learned potential PET-MAD and D3(BJ), 2 runs (232 to 245 atoms): 1,096 to 1,170 s each on 16 vCPUs (Intel Xeon).", "search for the precursor's reaction in the layer with the learned potential PET-MAD and D3(BJ), 8 runs (232 to 245 atoms): 2,885 to 7,571 s each on 16 vCPUs (AMD EPYC, Intel Xeon).", "r²SCAN+rVV10 relaxation of a molecule in the DFT code, with the learned potential PET-MAD choosing the steps, 2 runs (31 to 33 atoms): 42 to 108 s each on 16 vCPUs (AMD EPYC, Intel Xeon).", "r²SCAN+rVV10 single point of a molecule in the DFT code, with a search for lower electronic states, 2 runs (31 to 33 atoms): 33 to 59 s each on 16 vCPUs (AMD EPYC).", "r²SCAN+rVV10 relaxation, with the learned potential PET-MAD choosing the steps, 14 runs (199 to 245 atoms): 128 to 1,875 s each on 16 vCPUs (AMD EPYC, Intel Xeon).", "anneals by molecular dynamics, and relaxations with a learned potential, and not DFT, 6 runs (232 to 245 atoms): 170 to 210 s each on one shared H100.", "r²SCAN+rVV10 single point, with a search for lower electronic states, 15 runs (199 to 245 atoms): 1,365 to 6,910 s each on 16 vCPUs (AMD EPYC, Intel Xeon).", "r²SCAN+rVV10 held relaxation, with the learned potential PET-MAD choosing the steps, 2 runs (245 atoms): 493 to 1,712 s each on 16 vCPUs (AMD EPYC).", "r²SCAN+rVV10 search for a saddle in the DFT code, with the learned potential PET-MAD choosing the steps, 5 runs (232 to 245 atoms): 261 to 2,903 s each on 16 vCPUs (AMD EPYC, Intel Xeon).", "rev-vdW-DF2 single point, with a search for lower electronic states, 15 runs (199 to 245 atoms): 903 to 4,629 s each on 16 vCPUs (AMD EPYC, Intel Xeon).", "optB88-vdW single point, with a search for lower electronic states, 14 runs (199 to 245 atoms): 738 to 3,001 s each on 16 vCPUs (AMD EPYC, Intel Xeon).", "rev-vdW-DF2 single point of a molecule in the DFT code, with a search for lower electronic states, 2 runs (31 to 33 atoms): 20 to 78 s each on 16 vCPUs (AMD EPYC).", "optB88-vdW single point of a molecule in the DFT code, with a search for lower electronic states, 2 runs (31 to 33 atoms): 21 to 77 s each on 16 vCPUs (AMD EPYC).", "a run of the DFT code that needed more memory (245 atoms): 1,714 s on 16 vCPUs (Intel Xeon).", "optB88-vdW single point, with a search for lower electronic states (245 atoms): 525 s on 32 vCPUs (Intel Xeon).", "r²SCAN+rVV10 relaxation of a molecule in the DFT code, with the learned potential PET-MAD choosing the steps (16 atoms): 25 s on 8 vCPUs (AMD EPYC).", "r²SCAN+rVV10 single point of a molecule in the DFT code, with a search for lower electronic states (16 atoms): 37 s on 8 vCPUs (AMD EPYC).", "rev-vdW-DF2 single point of a molecule in the DFT code, with a search for lower electronic states (16 atoms): 27 s on 8 vCPUs (AMD EPYC).", "optB88-vdW single point of a molecule in the DFT code, with a search for lower electronic states (16 atoms): 31 s on 8 vCPUs (AMD EPYC)."]}